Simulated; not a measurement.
{"formula": "Li3VF6", "space_group": "Pna2_1", "property": "dielectric response", "method": {"name": "r²SCAN+U (U = 1 eV on V) finite displacements for the vibrations and the Born charges, by forces and Berry phases, and HSE06 perturbation theory for the electronic permittivity, at 0 K, in its magnetic order", "program": "dft", "known_error": "In our tests of this method on magnetic insulators in which HSE06 gave a value, most of them with a U, the electronic permittivity was typically 5% from the measured one (12 crystals, whose mean errors reached 10%), and the static one typically 7% (15, many measured at room temperature, whose mean errors reached 21%)."}, "notes": ["Perturbation theory here doesn't take r²SCAN with spin, so the electronic permittivity is HSE06's, on the same structure.", "The indices and the reflectance, at normal incidence, hold well below the gap and above the vibrations, and the polarisability is by Clausius and Mossotti's relation. A single permittivity is a mean over directions, and the single index and the reflectance follow from the mean electronic permittivity. The principal indices are listed lowest first, and the birefringence is their spread.", "Tensors have x along a and y in the plane of a and b, and a Born tensor is that of the atom at its site's listed position, with a row for each direction of the field. An element's sites are numbered in the structure's order.", "The listed frequencies are harmonic, at Γ and transverse, with each degenerate set given once. Stability away from Γ wasn't calculated.", "The static permittivity is for a cell that keeps its shape, so it leaves out any part from a piezoelectric strain.", "The remaining notes are on the crystal's structure and ground state.", "In our tests on five chlorides and bromides, the gap in r²SCAN with a U was up to 1.5 eV too narrow. We have tested no fluoride, whose gap may be several eV too narrow.", "r²SCAN+U can choose the wrong magnetic order, or give one to a crystal that really has none."], "caution": "The crystal's structure or ground state is in some doubt; see the notes after the results.", "values": {"static_permittivity": 7.49, "electronic_permittivity": 2.13, "ionic_permittivity": 5.36, "refractive_index": 1.46, "principal_refractive_indices": [1.439, 1.466, 1.473], "birefringence": 0.035, "reflectance_below_the_gap": 0.035, "electronic_polarisability_Å3_per_formula_unit": 6.56, "static_permittivity_tensor": [[7.03, 0, 0], [0, 7.81, 0], [0, 0, 7.63]], "electronic_permittivity_tensor": [[2.07, 0, 0], [0, 2.15, 0], [0, 0, 2.17]], "born_charges_e": [{"site": "Li1", "mean": 1.1, "tensor": [[1.04, 0.04, -0.09], [0, 1.15, -0.03], [0.03, 0.03, 1.11]]}, {"site": "Li2", "mean": 1.12, "tensor": [[1.17, 0.02, 0.05], [-0.01, 1.05, 0.03], [-0.05, -0.02, 1.15]]}, {"site": "Li3", "mean": 1.07, "tensor": [[0.98, 0.03, -0.09], [0, 1.11, -0.02], [-0.01, 0.03, 1.14]]}, {"site": "V", "mean": 3.16, "tensor": [[2.94, 0.05, 0.03], [0.04, 3.21, -0.06], [0, -0.02, 3.32]]}, {"site": "F1", "mean": -1.08, "tensor": [[-1.06, 0.31, 0.18], [0.32, -1.16, -0.23], [0.19, -0.22, -1.01]]}, {"site": "F2", "mean": -1.07, "tensor": [[-1.01, -0.43, 0.09], [-0.4, -1.28, 0.29], [0.11, 0.3, -0.92]]}, {"site": "F3", "mean": -1.07, "tensor": [[-0.99, 0.05, -0.37], [0.05, -0.8, 0.05], [-0.35, 0.03, -1.43]]}, {"site": "F4", "mean": -1.08, "tensor": [[-0.98, -0.35, 0.06], [-0.32, -1.34, 0.23], [0.09, 0.25, -0.91]]}, {"site": "F5", "mean": -1.07, "tensor": [[-1.0, 0.07, -0.37], [0.06, -0.8, 0.01], [-0.37, 0.04, -1.42]]}, {"site": "F6", "mean": -1.08, "tensor": [[-1.08, 0.4, 0.22], [0.39, -1.13, -0.28], [0.21, -0.27, -1.03]]}], "infrared_active_frequencies_cm-1": [74, 82, 90, 99, 103, 114, 121, 121, 137, 153, 155, 156, 170, 174, 176, 183, 188, 188, 198, 205, 208, 213, 216, 220, 231, 231, 232, 238, 247, 248, 251, 252, 254, 262, 263, 277, 283, 287, 292, 293, 293, 294, 296, 297, 309, 313, 314, 314, 318, 320, 320, 331, 338, 343, 349, 360, 361, 369, 369, 374, 387, 405, 406, 421, 422, 424, 432, 436, 437, 439, 459, 473, 476, 485, 489, 489, 499, 512, 519, 533, 540, 545, 550, 556, 568, 593, 626], "permittivity_that_each_adds": [0.05, 0.01, 0.13, 0.06, 0.08, 0.1, 0.05, 0.07, 0.01, 0.01, 0.0, 0.06, 0.17, 0.1, 0.09, 0.06, 0.0, 0.0, 0.0, 0.0, 0.0, 0.0, 0.01, 0.04, 0.38, 0.01, 0.01, 0.13, 0.19, 0.14, 0.03, 0.09, 0.02, 0.06, 0.13, 0.16, 0.01, 0.19, 0.02, 0.02, 0.04, 0.1, 0.09, 0.01, 0.13, 0.0, 0.07, 0.01, 0.0, 0.13, 0.19, 0.02, 0.01, 0.01, 0.1, 0.0, 0.2, 0.0, 0.08, 0.22, 0.0, 0.1, 0.05, 0.08, 0.07, 0.09, 0.01, 0.02, 0.06, 0.0, 0.0, 0.01, 0.02, 0.08, 0.24, 0.02, 0.18, 0.18, 0.0, 0.0, 0.0, 0.01, 0.0, 0.0, 0.0, 0.0, 0.01], "other_optical_frequencies_cm-1": [79, 112, 130, 149, 166, 173, 178, 187, 215, 229, 238, 244, 247, 259, 276, 304, 306, 324, 342, 359, 374, 382, 419, 433, 446, 486, 524, 558, 608, 623], "highest_polar_longitudinal_frequency_cm-1": 674}, "structure": {"cell": {"a": 9.477, "b": 8.46, "c": 5.01}, "sites": [["Li", "4a", 0.1014, 0.0559, 0], ["Li", "4a", 0.1246, 0.6351, 0.4931], ["Li", "4a", 0.1496, 0.4473, 0.9959], ["V", "4a", 0.1288, 0.2593, 0.498], ["F", "4a", 0.0097, 0.4191, 0.6779], ["F", "4a", 0.0202, 0.0918, 0.6519], ["F", "4a", 0.0221, 0.2555, 0.1669], ["F", "4a", 0.2311, 0.4389, 0.3495], ["F", "4a", 0.241, 0.2639, 0.82], ["F", "4a", 0.2505, 0.1072, 0.3135]], "relaxed_in": "r²SCAN+U (U = 1 eV on V)", "starting_structure": "a calculated one from the Materials Cloud three-dimensional crystals database, as copied in the data set Massive Atomic Diversity"}, "ground_state": {"method": "r²SCAN+U", "program": "dft", "energy_above_hull_meV_per_atom": 0, "magnetic_order": "ferromagnetic", "kind_of_order_is_decided_in_this_method": false}, "notes_on_the_results": {"notes": ["Of the 5.36 that the ions add to the mean permittivity, 0.38 comes from the vibration at 231 cm⁻¹ (kinetic energy 64% F and 32% Li). The lowest vibration that adds 0.1 or more is at 90 cm⁻¹ (77% F and 13% V), and adds 0.13. The polar vibrations' mean frequency, weighted by what each adds and taken over inverse squares, is 220 cm⁻¹. That leaves out those under 90 cm⁻¹, which together add only 0.06.", "The lowest optical vibration's kinetic energy is 74% F and 21% V, and the highest one's 46% F, 39% Li and 15% V.", "For comparison, the crystal was relaxed again and calculated wholly in PBEsol, with a U of 2.4 eV on V. Its volume there is 1.3% larger. Its gap on the k-mesh is then 1.84 eV. That gives a mean electronic permittivity of 2.30 and a static one of 8.23, with the lowest vibration at 68 cm⁻¹. That relaxation, and any run in PBEsol with phonons or Berry phases, count in this record's times, but not in its values.", "The remaining notes are on the crystal's structure and ground state.", "The magnetic order is undecided, since the lowest states are too close to rank with confidence.", "The gap depends on the order: in r²SCAN+U and on the same k-points, another state, with opposed spins and no net moment, has a gap that is 0.06 eV wider."]}, "run_times": {"this_property": ["r²SCAN+U finite-difference Γ-point phonons with their ground state (40 atoms, 54 k-points, spin-polarised): 2.7 h on 16 vCPUs (Intel Xeon).", "r²SCAN+U single point with Berry-phase polarisation, 61 runs (40 atoms, 72 k-points, spin-polarised): 40 s to 3.9 min each on 16 vCPUs, summing to 98 min.", "HSE06 single point (40 atoms, 12 k-points, spin-polarised): 7.4 min on 16 vCPUs (Intel Xeon).", "HSE06 DFPT permittivity and Born charges with their ground state (40 atoms, 12 k-points, further k-points of its own for the field's response, spin-polarised): 14 min on 32 vCPUs (Intel Xeon).", "PBEsol+U single point, 2 runs (40 atoms, 24 k-points, spin-polarised): 40 to 50 s each on 4 vCPUs (Intel Xeon).", "PBEsol+U single point (40 atoms, 108 k-points, spin-polarised): 28 s on 16 vCPUs (AMD EPYC).", "PBEsol+U search for the lowest filling of the orbitals (40 atoms, 12 k-points, spin-polarised, light settings): 9.5 min on 4 vCPUs (Intel Xeon).", "PBEsol+U relaxation (40 atoms, 24 k-points, spin-polarised, 5 steps): 18 s on 16 vCPUs (AMD EPYC).", "PBEsol+U single point with band energies, 2 runs (40 atoms, 108 k-points, spin-polarised): 28 s (bands at 25 k-points) and 76 s (bands at 55 k-points) on 16 vCPUs.", "PBEsol+U DFPT Γ-point phonons, permittivity and Born charges with their ground state (40 atoms, 54 k-points, further k-points of its own for the field's response, spin-polarised): 20 min on 16 vCPUs (Intel Xeon).", "Together these used 86 vCPU-hours."]}}